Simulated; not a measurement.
{"formula": "SrLa3Co2Ti2O12", "space_group": "C222", "property": "Bader charges", "method": {"name": "r²SCAN+U (U = 2.3 eV on Co and 1.4 eV on Ti), with Bader's analysis of the density", "program": "our DFT code", "known_error": "In our tests on over 100 crystals, our DFT code's and VASP's mean charges of an element differed by 0.01 e in the median, and by about 0.3 e at most, in perchlorates, where our DFT code's match a calculation with all the electrons."}, "notes": ["A Bader charge is not an oxidation state: in a salt it's usually smaller, and in an alloy it also counts how the atoms share the space.", "Our own script averages the atoms' charges, and gives any maximum of the density on a bond between two like atoms of a non-metal or metalloid to those atoms.", "Electrons between the atoms, as in an electride, count as an atom's unless the density has a maximum there.", "The remaining notes are on the crystal's structure and ground state.", "r²SCAN+U can choose the wrong magnetic order, or give one to a crystal that really has none.", "With a U, an order of the d orbitals can distort a crystal far more than it really does."], "caution": "The crystal's structure or ground state is in some doubt; see the notes after the results.", "values": {"mean_charges_e": {"Sr": 1.63, "La": 2.17, "Co": 1.59, "Ti": 2.35, "O": -1.33}, "mean_basin_volumes_Å3": {"Sr": 15.6, "La": 17.6, "Co": 7.8, "Ti": 6.5, "O": 12.0}}, "structure": {"cell": {"a": 7.76, "b": 7.782, "c": 7.985}, "sites": [["Sr", "2a", 0, 0, 0], ["La", "2b", 0, 0.5, 0], ["La", "2c", 0.5, 0, 0.5], ["La", "2d", 0, 0, 0.5], ["Co", "4k", 0.25, 0.25, 0.2494], ["Ti", "4k", 0.25, 0.25, 0.7527], ["O", "4k", 0.25, 0.25, 0.5052], ["O", "4k", 0.25, 0.25, 0.9937], ["O", "8l", 0.0039, 0.2046, 0.7426], ["O", "8l", 0.1984, 0.4954, 0.7488]], "relaxed_in": "r²SCAN+U (U = 2.3 eV on Co and 1.4 eV on Ti)", "starting_structure": "a calculated one from the Materials Project"}, "ground_state": {"method": "r²SCAN+U", "program": "our DFT code", "energy_above_hull_meV_per_atom": 44, "magnetic_order": "antiferromagnetic", "kind_of_order_is_decided_in_this_method": false}, "notes_on_the_results": {"notes": ["The remaining notes are on the crystal's structure and ground state.", "The crystal's relaxation began in space group P-4m2 with 20 atoms in the primitive cell, and didn't keep that symmetry.", "The ground state's Fermi level lies about 0.2 eV below a gap of about 1.5 eV, with 2 holes between them for every 40 atoms. A functional without exact exchange, or a high symmetry, can spread out a carrier that the real crystal traps.", "The crystal comes out as a metal with its U, which suits insulators: a U favours moments, and an order of charges or orbitals that would open a gap can be missed."]}, "run_times": {"this_property": ["Our DFT code, r²SCAN+U single point with Bader charges (40 atoms, 196 k-points, spin-polarised): 3.0 min on 16 vCPUs (AMD EPYC)."]}}